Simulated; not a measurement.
{"material": "amorphous Ge₁₆Te₆₃Se₂₁", "family": "selector and phase-change alloys", "design": {"base": "Te", "second": "Se", "second_percent": 21, "third": "Ge", "third_percent": 16, "fourth": null, "fourth_percent": 0}, "nominal_atomic_percent": {"Ge": 16.0, "Se": 21.0, "Te": 63.0}, "method": "One cell of this glass, which learned potentials quenched from the melt and DFT then relaxed. One cell's values scatter about the glass's. The melts were cooled under a load, which was chosen to bring six trial glasses near their measured densities. So fast a quench leaves more disorder than a real glass has, and the composition may really crystallise or unmix. VASP then calculated the cells in r²SCAN+rVV10 at one k-point, without spin. A learned potential proposes how the ions follow a strain or a field, and directions in which it slides are pinned. That can leave one cell's modulus a fifth too high. The moduli are Voigt's averages, an upper bound. Neighbours are counted within 0.4 Å of the sum of their covalent radii but not across four-membered rings, and their means are over the atoms. The mean bond length averages each kind of bond's median. The formation energy is from the elements' crystals and molecules, with no correction. The electrons' responses are plain r²SCAN's. The spectrum is of independent electrons on a finer mesh, with the empty bands raised by HSE06's shift. Tauc's line is fitted where α is 100,000 to 400,000 per cm. The index is at 1550 nm, from that spectrum alone. The index leaves out the defects' absorption, below the Tauc gap or under 0.25 eV in r²SCAN. A nearly gapless cell's index can be a fifth from the others'.", "check_against_measurements": {"summary": "Against measurements on chalcogenide films and glasses, this method's mean error, and its root-mean-square error in a change, were: density 3% low and 4% (32 cases, and 1 with no value); Young's modulus 14% low and 20% (32 cases); index 7% high and 11% (18 cases); dielectric constant κ 4% high and 24% (8 cases, and 2 with no value); Tauc gap 22% low and 29% (27 cases). Over amorphous materials of all sorts, they were 1% high and 2% for 50 bond lengths, and 1% high and 13% for 53 coordination numbers. Between like materials the Tauc gap did no better than predicting no change. There were too few cases to judge dielectric constant κ. No formation energy or thermal conductivity was compared.", "properties": {"density": {"bar": "met", "least_change_taken_as_resolved": "10%"}, "Young's modulus": {"bar": "missed, with an error in a change of 20%, against a bar of 13% and 44% for predicting no change", "least_change_taken_as_resolved": "22%"}, "refractive index": {"bar": "missed, with an error in a change of 11%, against a bar of 3.5% and 22% for predicting no change", "least_change_taken_as_resolved": "13%"}, "mean bond length": {"bar": "missed, with an error in a change of 2.7% among films, against a bar of 2% and 22% for predicting no change", "least_change_taken_as_resolved": "4%"}, "mean coordination number": {"bar": "missed, with an error in a change of 13% (15% among films), against a bar of 10% and 69% for predicting no change", "least_change_taken_as_resolved": "17%"}}, "failed": {"Tauc gap, between like materials": "an error in a change of 29%, against a bar of 9% and 24% for predicting no change"}}, "atoms_in_the_cell": {"Ge": 16, "Se": 21, "Te": 63}, "density_g_per_cm3": 5.22, "youngs_modulus_gpa": 16.953, "mean_coordination": 2.42, "mean_bond_length_angstrom": 2.631, "formation_energy_ev_per_atom": 0.014, "refractive_index": 3.943, "tauc_gap_ev": 0.815, "bulk_modulus_gpa": 15.134, "shear_modulus_gpa": 6.454, "hse06_gap_between_levels_at_gamma_ev": 0.938, "failures": ["It gave no response to a field. The electrons didn't reach self-consistency."], "structure_from_the_learned_potential": {"cubic_cell_side_angstrom": 15.006, "positions_angstrom": {"Ge": [[4.796, 11.168, 13.772], [0.435, 7.462, 14.414], [12.174, 8.771, 0.729], [3.9, 3.418, 13.103], [4.608, 12.293, 10.024], [6.301, 2.831, 0.618], [14.813, 6.298, 11.12], [6.977, 13.546, 12.368], [4.304, 12.932, 6.417], [9.965, 11.637, 1.902], [3.859, 6.585, 7.412], [4.982, 5.967, 10.798], [14.086, 12.387, 11.505], [14.112, 0.34, 13.561], [11.665, 6.947, 9.516], [6.508, 10.697, 1.737]], "Se": [[4.264, 11.505, 2.317], [11.311, 13.605, 1.785], [5.176, 13.476, 13.91], [3.474, 7.46, 9.554], [2.399, 13.155, 10.229], [4.06, 5.482, 14.262], [6.147, 12.735, 4.922], [13.425, 8.128, 10.559], [1.56, 7.455, 12.279], [13.792, 9.151, 14.031], [6.272, 9.576, 14.706], [9.83, 10.458, 3.93], [14.896, 5.191, 14.802], [6.058, 14.172, 10.24], [10.438, 10.251, 0.023], [7.846, 12.637, 1.476], [1.147, 0.874, 12.465], [4.909, 11.182, 7.949], [7.708, 1.199, 1.529], [2.368, 12.331, 5.18], [5.971, 2.248, 13.371]], "Te": [[8.667, 0.371, 13.195], [14.394, 10.588, 6.393], [4.848, 10.105, 11.424], [13.153, 13.272, 3.543], [7.653, 8.806, 3.253], [13.18, 8.926, 3.134], [9.647, 6.793, 6.32], [1.971, 1.267, 5.511], [13.813, 1.818, 7.082], [9.182, 4.612, 11.897], [5.316, 3.81, 5.086], [0.633, 13.959, 6.241], [1.768, 5.54, 2.588], [4.224, 0.016, 2.339], [9.96, 13.116, 5.414], [7.805, 12.332, 6.908], [4.009, 2.749, 1.927], [11.424, 1.062, 8.373], [0.583, 1.903, 3.164], [11.159, 12.265, 8.366], [14.765, 5.23, 4.522], [14.675, 11.172, 2.548], [11.125, 2.652, 14.17], [10.675, 6.294, 3.083], [12.324, 4.164, 3.675], [13.495, 4.668, 12.685], [2.185, 7.863, 5.787], [8.418, 11.422, 12.175], [1.973, 8.078, 1.458], [12.341, 6.491, 7.015], [8.432, 1.844, 10.544], [9.351, 3.959, 6.401], [7.285, 3.229, 8.249], [11.864, 9.842, 7.215], [9.562, 8.403, 9.977], [6.21, 7.416, 6.722], [14.092, 12.798, 14.056], [11.223, 6.373, 0.33], [0.376, 5.401, 8.689], [1.234, 10.969, 10.95], [11.364, 4.427, 10.143], [1.493, 14.607, 1.85], [2.656, 11.193, 0.276], [0.303, 2.67, 9.248], [8.205, 2.682, 3.643], [3.784, 3.582, 10.53], [10.463, 13.378, 12.144], [3.316, 4.06, 7.05], [13.28, 1.669, 0.624], [7.493, 5.213, 0.935], [6.251, 1.216, 5.437], [4.275, 0.266, 7.54], [11.929, 11.057, 10.881], [9.735, 7.398, 12.651], [4.589, 8.845, 4.657], [7.157, 5.913, 9.147], [2.072, 2.223, 14.485], [12.298, 1.004, 11.82], [5.638, 6.725, 2.578], [14.13, 14.497, 10.04], [1.274, 9.472, 8.087], [6.381, 6.132, 13.389], [10.265, 0.961, 5.908]]}}, "structure_relaxed_by_dft": {"cubic_cell_side_angstrom": 15.117, "positions_angstrom": {"Ge": [[4.956, 11.055, 13.693], [0.501, 7.599, 14.596], [12.246, 8.779, 0.755], [3.919, 3.394, 13.083], [4.704, 12.275, 10.062], [6.251, 2.817, 0.525], [14.922, 6.344, 11.315], [7.106, 13.516, 12.289], [4.5, 12.947, 6.371], [9.931, 11.615, 2.009], [3.794, 6.635, 7.279], [4.84, 5.822, 10.439], [14.356, 12.397, 12.109], [14.008, 0.4, 14.0], [11.851, 7.103, 9.46], [6.396, 10.824, 1.648]], "Se": [[4.185, 11.791, 1.989], [11.291, 13.596, 2.106], [5.374, 13.366, 13.89], [3.282, 7.374, 9.502], [2.576, 13.167, 10.664], [3.973, 5.518, 14.111], [6.455, 12.691, 5.009], [13.844, 8.172, 10.202], [1.543, 7.619, 12.408], [13.876, 9.196, 14.167], [6.259, 9.459, 14.857], [9.522, 10.453, 4.039], [15.058, 5.406, 0.007], [6.147, 14.164, 10.21], [10.52, 10.299, 0.102], [7.895, 12.647, 1.322], [0.929, 0.528, 12.66], [4.904, 11.187, 7.956], [7.503, 1.093, 1.549], [2.585, 12.476, 5.047], [5.956, 2.188, 13.38]], "Te": [[8.657, 0.332, 13.047], [14.476, 10.901, 6.416], [5.168, 10.061, 11.331], [13.257, 13.146, 3.676], [7.53, 8.973, 3.228], [13.197, 8.923, 3.18], [9.445, 6.853, 6.347], [2.221, 1.225, 5.483], [13.964, 1.601, 7.224], [9.338, 4.792, 11.768], [5.572, 3.724, 4.636], [0.894, 14.046, 6.264], [1.953, 5.88, 2.818], [4.237, 15.048, 2.007], [10.345, 13.201, 6.049], [7.941, 12.449, 7.139], [3.826, 2.748, 1.752], [11.48, 1.305, 8.597], [0.612, 1.817, 3.247], [11.546, 12.516, 9.093], [14.959, 5.443, 4.61], [14.764, 11.108, 2.526], [11.162, 2.814, 14.437], [10.826, 6.205, 3.043], [12.686, 4.235, 3.655], [13.53, 4.946, 13.007], [2.135, 8.226, 5.853], [8.62, 11.447, 12.14], [2.084, 8.357, 1.429], [12.15, 6.829, 6.867], [8.397, 1.873, 10.293], [9.263, 4.064, 6.289], [7.209, 3.269, 8.115], [12.021, 10.261, 7.493], [9.815, 8.599, 10.091], [6.102, 7.697, 6.68], [13.921, 12.99, 14.592], [11.282, 6.377, 0.327], [0.065, 5.198, 8.956], [1.525, 11.05, 11.712], [11.77, 4.62, 10.354], [1.467, 14.684, 1.809], [2.635, 11.228, 14.895], [0.489, 2.452, 9.246], [8.174, 2.632, 3.606], [3.673, 3.458, 10.494], [10.63, 13.464, 12.399], [3.27, 4.201, 6.694], [13.273, 1.865, 0.917], [7.424, 5.156, 0.828], [6.467, 1.176, 5.781], [4.379, 0.163, 7.567], [12.274, 10.993, 11.37], [9.782, 7.467, 12.664], [4.506, 9.182, 4.651], [7.075, 6.143, 9.099], [2.032, 2.413, 14.572], [12.204, 1.164, 12.248], [5.659, 6.225, 2.65], [14.444, 14.621, 10.72], [1.387, 9.89, 7.984], [5.933, 6.383, 12.739], [10.443, 0.871, 6.117]]}}, "run_times": ["melt and quench on a learned NEP in LAMMPS, and an anneal on PET-MAD-S 1.6, 6 runs (100 atoms): 1,037 to 1,092 s each on 4 vCPUs (AMD EPYC, Intel Xeon).", "r²SCAN+rVV10 relaxation in VASP, 6 runs (100 atoms): 972 to 3,131 s each on 16 vCPUs (AMD EPYC, Intel Xeon).", "a step, with no result, 4 runs: 88 to 9,044 s each on 16 vCPUs (AMD EPYC).", "r²SCAN+rVV10 elastic constants in VASP, 6 runs (100 atoms): 927 to 1,927 s each on 16 vCPUs (AMD EPYC, Intel Xeon).", "HSE06 levels in VASP, 4 runs (100 atoms): 213 to 270 s each on 16 vCPUs (AMD EPYC).", "r²SCAN optical spectrum in VASP, 4 runs (100 atoms): 425 to 812 s each on 16 vCPUs (AMD EPYC, Intel Xeon)."]}